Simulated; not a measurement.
{"formula": "C18H28CoF6O6", "space_group": "P-1", "property": "effective masses", "method": {"name": "r²SCAN+rVV10 without spin–orbit coupling or phonons, as the bare bands' conductivity masses, averaged over each edge's carriers at 300 K", "program": "The DFT code and BoltzTraP2 26.3.1"}, "notes": ["A carrier's mass is the harmonic mean over directions.", "The distance to the next band is the least at one k-point, among the states within 0.1 eV of the edge.", "A density-of-states mass is that of one band with both spins which would hold as many carriers.", "The moments are held in their order, which a real crystal may have lost at 300 K. Another order, even of nearly the same energy, can halve or double a heavy mass.", "Values are capped at 50 mₑ. A heavier mass is only rough, and the interpolation's noise can make it far too light.", "Coordinates of k are in the reciprocal axes of the conventional cell.", "The remaining notes are on the crystal's structure and ground state.", "Without a U, the gap in r²SCAN+rVV10 of a compound with moments on an open d shell can be several times too narrow.", "r²SCAN+rVV10 can choose the wrong magnetic order, or give one to a crystal that really has none."], "caution": "Some of these results are doubtful; see the notes after them.", "structure": {"cell": {"a": 5.316, "b": 8.56, "c": 11.805, "alpha": 78.79, "beta": 81.74, "gamma": 88.29}, "sites": [["Co", "1a", 0, 0, 0], ["H", "2i", 0.0578, 0.4356, 0.6697], ["H", "2i", 0.0341, 0.3104, 0.5685], ["H", "2i", 0.0881, 0.6443, 0.0465], ["H", "2i", 0.142, 0.9896, 0.6309], ["H", "2i", 0.2696, 0.4598, 0.5374], ["H", "2i", 0.2732, 0.6422, 0.9086], ["H", "2i", 0.3446, 0.9047, 0.39], ["H", "2i", 0.3649, 0.7225, 0.4887], ["H", "2i", 0.341, 0.7275, 0.23], ["H", "2i", 0.4036, 0.4057, 0.79], ["H", "2i", 0.3758, 0.557, 0.3392], ["H", "2i", 0.421, 0.6089, 0.0379], ["H", "2i", 0.4109, 0.1283, 0.5202], ["H", "2i", 0.4834, 0.8683, 0.9492], ["C", "2i", 0.0832, 0.1023, 0.2102], ["C", "2i", 0.0909, 0.0037, 0.7201], ["C", "2i", 0.1662, 0.3723, 0.607], ["C", "2i", 0.1859, 0.2319, 0.2639], ["C", "2i", 0.2023, 0.1315, 0.7567], ["C", "2i", 0.2719, 0.6741, 0.9939], ["C", "2i", 0.3575, 0.2569, 0.6655], ["C", "2i", 0.4766, 0.8164, 0.4281], ["C", "2i", 0.4787, 0.6503, 0.2745], ["O", "2i", 0.1715, 0.1513, 0.8605], ["O", "2i", 0.1783, 0.1103, 0.1037], ["O", "2i", 0.3073, 0.8414, 0.9828], ["F", "2i", 0.0751, 0.235, 0.3732], ["F", "2i", 0.1523, 0.3767, 0.1989], ["F", "2i", 0.4377, 0.2138, 0.2674]], "relaxed_in": "r²SCAN+rVV10", "starting_structure": "a measured one from the Crystallography Open Database"}, "values": {"electron_mass_mₑ": "over 50", "electron_masses_by_direction_mₑ": {"along a": "over 50", "at 12° from [01−1]": "over 50", "at 9° from [011]": "over 50"}, "electron_density_of_states_mass_mₑ": 15, "effective_density_of_conduction_states_at_300_K_per_cm3": 1.5e+21, "conduction_bottom_at": "zone-boundary point k = (0.5, 0, 0)", "distance_to_the_next_conduction_band_of_its_spin_eV": 0.14, "distance_to_the_conduction_bottom_of_the_other_spin_eV": 0.17, "hole_mass_mₑ": 47, "hole_masses_by_direction_mₑ": {"along a": 16, "at 11° from [011]": "over 50", "at 11° from [01−1]": "over 50"}, "hole_density_of_states_mass_mₑ": 9.6, "effective_density_of_valence_states_at_300_K_per_cm3": 7.5e+20, "valence_top_at": "zone-boundary point k = (0, 0, 0.5)", "distance_to_the_next_valence_band_of_its_spin_eV": 0.37, "distance_to_the_valence_top_of_the_other_spin_eV": 0.38}, "ground_state": {"method": "r²SCAN+rVV10", "program": "dft", "energy_above_hull_meV_per_atom": 201, "magnetic_order": "ferromagnetic", "kind_of_order_is_decided_in_this_method": false}, "notes_on_the_results": {"notes": ["Electrons, whose edge lies at the zone-boundary point k = (0.5, 0, 0): 440 mₑ along a, 4400 at 12° from [01−1] and 7000 at 9° from [011], with a harmonic mean of 1100. Their density-of-states mass, that of one band with both spins which would hold as many carriers as all their valleys do, is 15.3 mₑ. At the edge's own wavevector, the next band of its spin lies 0.26 eV higher. Among the states within 0.1 eV of the edge, that vertical distance falls to about 0.14 eV. The other spin's edge lies about 0.17 eV higher.", "Holes, whose edge lies at the zone-boundary point k = (0, 0, 0.5): 15.5 mₑ along a, 19000 at 11° from [011] and 28000 at 11° from [01−1], with a harmonic mean of 46.6. Their density-of-states mass, that of one band with both spins which would hold as many carriers as all their valleys do, is 9.63 mₑ. At the edge's own wavevector, the next band of its spin lies 0.42 eV lower. Among the states within 0.1 eV of the edge, that vertical distance falls to about 0.37 eV. The other spin's edge lies about 0.38 eV lower.", "HSE06 puts the conduction bottom at zone-boundary point k = (0, 0.5, 0.5), so the electrons' masses may differ from these.", "HSE06 puts the valence top at zone-boundary point k = (0, 0.5, 0.5), so the holes' masses may differ from these.", "The gap of these bands, 1.70 eV, is well under HSE06's, 3.76, but HSE06 can overstate the gaps of such compounds, so either may be the nearer.", "The remaining notes are on the crystal's structure and ground state.", "Its volume ends 5% smaller than in the measured structure from which it began. The calculation leaves out thermal and zero-point expansion.", "The magnetic order is undecided, since the lowest states are too close to rank with confidence."], "on_the_method": {"known_error": "We have no test on magnets or on crystals of molecules or on bands as narrow as its electrons' and holes', whose masses depend strongly on the functional, and whose real carriers often hop as small polarons."}}, "run_times": {"this_property": ["r²SCAN+rVV10 single point with band energies, 4 runs (59 atoms, 96 k-points, spin-polarised): from 59 s (bands at 55 k-points) to 3.0 min (bands at 40 k-points) on 16 vCPUs, summing to 6.6 min.", "BoltzTraP2, band interpolation and Boltzmann transport (59 atoms, 8 bands, 55 irreducible k-points): 3 s on 4 vCPUs (Intel Xeon).", "Together these used 1.8 vCPU-hours."]}}